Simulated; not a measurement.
{"formula": "K3NpPu3Te8", "space_group": "R-3m", "property": "refractive index and optical absorption", "method": {"name": "r²SCAN+rVV10 by independent particles, moved to HSE06's gap, without excitons, local fields, phonons or spin–orbit coupling", "program": "dft", "known_error": "We have no test on magnets, and in our tests on 54 other crystals with direct gaps over 1.2 eV, it missed the refractive index measured below the gap by 3% on average."}, "notes": ["Spin–orbit coupling, which is left out, splits a partly filled f shell, and may change the gap and this spectrum markedly.", "The onsets share the error of HSE06's gap. We have no test on such magnets, and in our tests on four magnetic dioxides of actinides HSE06 missed the measured gap by 0.3 eV on average.", "The remaining notes are on the crystal's structure and ground state.", "A partly filled 5f shell has several states in r²SCAN, and a calculation can end in one that is up to 0.1 eV per atom above the lowest, with another gap and another ranking of the magnetic orders.", "The ground state's moments on neptunium and plutonium are the spins alone, without the orbital moments that spin–orbit coupling brings. The real moments on neptunium and plutonium, and their order, may be quite different, or they may vanish.", "Spin–orbit coupling, which is left out, splits the 5f bands of neptunium and plutonium, and may change the band gap markedly.", "With moments on an open 5f shell, the gap in r²SCAN+rVV10 was typically one to two thirds of HSE06's in our tests, both without spin–orbit coupling, which may narrow them.", "r²SCAN+rVV10 can choose the wrong magnetic order, or give one to a crystal that really has none."], "values": {"refractive_index_at_long_wavelengths": 2.53, "electronic_permittivity": 6.38, "refractive_index_at_589_nm": 3.06, "refractive_index_at_589_nm_by_polarisation": {"across c": 3.31, "along c": 2.49}, "birefringence_at_long_wavelengths": 0.346, "birefringence_at_589_nm": 0.821, "abbe_number": null, "onset_of_direct_absorption_at_1_per_μm_eV": 1.74, "onset_above_band_gap_eV": 0.48, "onset_of_direct_absorption_at_10_per_μm_eV": 2.29, "direct_absorption_at_589_nm_per_μm": 1.4, "efficiency_of_an_ideal_solar_cell_0.5_μm_thick_by_direct_absorption_percent": 17.5}, "structure": {"cell": {"a": 9.068, "c": 24.37}, "sites": [["K", "9d", 0.5, 0, 0.5], ["Np", "3a", 0, 0, 0], ["Pu", "9e", 0.5, 0, 0], ["Te", "6c", 0, 0, 0.262], ["Te", "18h", 0.1629, 0.8371, 0.07]], "relaxed_in": "r²SCAN+rVV10", "starting_structure": "a calculated one from the Alexandria database"}, "ground_state": {"method": "r²SCAN+rVV10", "program": "dft", "energy_above_hull_meV_per_atom": 44, "magnetic_order": "ferrimagnetic"}, "notes_on_the_results": {"notes": ["Every transition is moved up by 0.89 eV, which makes the least direct gap 1.74 eV, as in HSE06. The band gap in HSE06 is 1.26 eV, and without a phonon or the flip of a spin nothing is absorbed between the two.", "The transition across r²SCAN+rVV10's least direct gap, at Γ, is forbidden or nearly so: its Kane energy 2|p|²/m is under 0.01 eV. The first transition at that point whose mean Kane energy is 1 eV or more lies 0.72 eV higher.", "Some polarisation reaches 1 per μm at 1.74 eV, and at 2.21 eV all of them do, a spread of 0.47 eV. By axis, it is first reached at 1.74 eV across c and 2.21 eV along c. In between, the strongest absorption falls back to 0.89 per μm, at 2.06 eV.", "Up to 9 eV, the mean ε₂, smoothed by 0.1 eV, has peaks of 4.7 at 2.4 eV, 5.6 at 4.7 eV and 7.6 at 7.0 eV.", "Light of 589 nm lies above the direct gap, so the index there is the real part of a complex one, which we haven't tested and which can change fast with the wavelength. The mean index doesn't rise from 656 nm to 486, where it is 2.77 and 2.61, so it has no Abbe number.", "Sunlight (AM1.5G) offers 37.1 mA/cm² above the band gap of 1.26 eV, of which a film 500 nm thick on a mirror, with no reflection at its front, absorbs 20.0 by direct transitions. With only the radiative loss of a perfect absorber with that gap, a film's efficiency would be 17.5%. That is as uncertain as the absorption near the edge.", "The shift exceeds the gap that it corrects, so the strength of the absorption near the edge is uncertain. Where that absorption is strong, the index is uncertain too, even at long wavelengths. In a magnet one shift for all transitions is crude, and those within an ion's own shell, which colour many such crystals, are missing. With Np and Pu, spin–orbit coupling could lower the edge by anything from almost nothing to about 1.2 eV, and no value from this spectrum is corrected for that. If p, d or f levels of Np, Pu and Te form a band edge, spin–orbit coupling mixes them, which can brighten a weak or forbidden transition, though not one that parity forbids, and can shrink the spread between polarisations. r²SCAN+rVV10 misplaces the f levels of Np and Pu, so the transitions from or to them are unreliable."]}, "run_times": {"this_property": ["HSE06 single point with band energies (15 atoms, 16 k-points, bands at 2 k-points, spin-polarised): 11 min on 16 vCPUs (Intel Xeon).", "HSE06 single point with band energies (15 atoms, 16 k-points, bands at 2 k-points, spin-polarised): 6.2 min on 32 vCPUs (Intel Xeon).", "PBEsol+U single point, 2 runs (15 atoms, 9 k-points, spin-polarised): 64 s to 4.0 min each on 4 vCPUs (Intel Xeon).", "PBEsol+U search for the lowest filling of the orbitals (15 atoms, 9 k-points, spin-polarised, light settings): 14 min on 4 vCPUs (Intel Xeon).", "r²SCAN+rVV10 single point with independent-particle optics, 2 runs (15 atoms, 196 k-points, spin-polarised): 12 min (1 k-point for the optics, 75 empty bands) and 39 min (145 empty bands, k·p interpolation between the k-points) on 16 vCPUs (Intel Xeon).", "Together these used 21 vCPU-hours."]}}